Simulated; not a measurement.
{"formula": "HfO2", "space_group": "P2_1/c", "property": "surface energy and band edges", "of": {"face": "(1 1 -1)", "termination": "O, with O at 0.38 Å and O at 0.57 Å beneath it as cut"}, "method": {"name": "r²SCAN on a slab, with HSE06 for the band edges that are marked so", "program": "dft", "known_error": "In our tests on ten faces, ionisation energies were on average 0.4 eV off in HSE06 and 0.8 in r²SCAN, and up to 1.1 and 1.7 too low (MgO), and seven faces' affinities 0.3 and 0.4 eV off on average, and up to 0.9 and 1.2; the surface energy is untested."}, "notes": ["The band edges are the crystal's own, and leave out the face's states in the gap.", "The cut breaks 13.7 Hf–O (2.04 to 2.24 Å) bonds per nm², for the two new faces together.", "The slab is bare and stoichiometric. A learned potential (PET-OMat) chose its cut and starting positions, from which r²SCAN relaxed it, with its middle held. A reconstruction may have been missed.", "The values leave out spin–orbit coupling.", "The remaining notes are on the crystal's structure and ground state.", "The gap in r²SCAN is typically 20 to 30% too narrow, by our tests."], "structure": {"cell": {"a": 5.114, "b": 5.181, "c": 5.296, "beta": 99.49}, "sites": [["Hf", "4e", 0.2238, 0.0419, 0.2919], ["O", "4e", 0.0521, 0.7424, 0.5214], ["O", "4e", 0.4302, 0.1665, 0.6558]], "relaxed_in": "r²SCAN", "starting_structure": "a measured one from the Crystallography Open Database", "slab": {"atoms": 72, "thickness_A": 18.9, "surface_cell": {"a": 6.73, "b": 7.28, "gamma": 63.7}}}, "values": {"surface_energy_J_per_m2": 1.26, "ionisation_energy_eV": 7.21, "electron_affinity_eV": 2.62, "ionisation_energy_hse06_eV": 7.92, "electron_affinity_hse06_eV": 2.23, "gap_at_face_eV": 4.2, "filled_surface_states_above_valence_top_eV": 0.39, "tensile_surface_stress_averaged_over_directions_N_per_m": 3.3, "outer_atoms_move_out_from_slab_middle_A": {"O": 0.0}}, "measured": ["Measured on HfO2 (phase not stated): electron affinity 2.7 eV.", "Measured on HfO2 (phase not stated): electron affinity 2.5 eV."], "ground_state": {"method": "r²SCAN", "program": "dft", "energy_above_hull_meV_per_atom": 0, "magnetic_order": "none"}, "run_times": {"this_property": ["The learned potential PET-OMat, first guess at the structure, which DFT may not use (12 atoms): 10 s on 4 vCPUs (AMD EPYC).", "The learned potential PET-OMat, screening and relaxations of candidate slabs, 3 runs (at most 128 atoms): from 35 s (1 face) to 3.2 min (14 faces) on 16 vCPUs (AMD EPYC), summing to 4.8 min.", "r²SCAN relaxation in a fixed cell, 6 runs (cell with vacuum): from 2.0 min (48 atoms, 9 k-points, 5 steps) to 13 min (60 atoms, 12 k-points, 8 steps) on 16 vCPUs, summing to 30 min.", "r²SCAN single point, 4 runs (cell with vacuum): from 36 s (48 atoms, 9 k-points) to 90 s (72 atoms, 9 k-points) on 16 vCPUs, summing to 3.4 min.", "r²SCAN single point, 8 runs: from 10 s (12 atoms, 84 k-points) to 76 s (36 atoms, 12 k-points, cell with vacuum) on 4 vCPUs, summing to 4.3 min.", "r²SCAN single point with band energies, 3 runs (cell with vacuum): from 38 s (36 atoms, 16 k-points, bands at 38 k-points) to 7.0 min (60 atoms, 12 k-points, bands at 22 k-points) on 16 vCPUs, summing to 9.4 min.", "r²SCAN single point with band energies, 2 runs (12 atoms, bands at 1 k-point): 7 s (40 k-points) and 8 s (54 k-points) on 4 vCPUs (Intel Xeon).", "HSE06 single point with band energies (12 atoms, 40 k-points, bands at 3 k-points): 51 s on 16 vCPUs (AMD EPYC).", "HSE06 single point, 3 runs (cell with vacuum): from 1.8 min (24 atoms, 9 k-points) to 18 min (48 atoms, 4 k-points) on 16 vCPUs (AMD EPYC), summing to 24 min.", "Together these used 20 vCPU-hours.", "These runs were for 3 cuts of its faces together."]}}